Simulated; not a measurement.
{"formula": "BiGaTeO6", "space_group": "P312", "property": "surface energy and band edges", "of": {"face": "(1 1 -2 0)", "termination": "2 O, with O at 0.29 Å beneath it as cut"}, "method": {"name": "r²SCAN on a slab, with HSE06 for the band edges that are marked so", "program": "dft", "known_error": "In our tests on ten faces, ionisation energies were on average 0.4 eV off in HSE06 and 0.8 in r²SCAN, and up to 1.1 and 1.7 too low (MgO), and seven faces' affinities 0.3 and 0.4 eV off on average, and up to 0.9 and 1.2; the surface energy is untested."}, "notes": ["The band edges are the crystal's own, and leave out the face's states in the gap.", "The cut breaks 4.5 Bi–O (2.39 Å), 4.5 Ga–O (1.98 Å) and 4.5 Te–O (1.93 Å) bonds per nm², for the two new faces together.", "The slab is bare and stoichiometric. A learned potential (PET-OMat) chose its cut and starting positions, from which r²SCAN relaxed it, with its middle held. A reconstruction may have been missed.", "The remaining notes are on the crystal's structure and ground state.", "With spin–orbit coupling a gap in r²SCAN is usually too narrow, so it needn't be nearer the real one than the gap without."], "caution": "Some of these results are doubtful; see the notes after them.", "values": {"surface_energy_J_per_m2": 1.17, "ionisation_energy_eV": 7.08, "electron_affinity_eV": 4.24, "ionisation_energy_hse06_eV": 7.57, "electron_affinity_hse06_eV": 3.98, "gap_at_face_eV": 2.34, "empty_surface_states_below_conduction_bottom_eV": 0.49, "tensile_surface_stress_averaged_over_directions_N_per_m": 0.8, "outer_atoms_move_out_from_slab_middle_A": {"O": -0.02}}, "structure": {"cell": {"a": 5.163, "c": 5.01}, "sites": [["Bi", "1a", 0, 0, 0], ["Ga", "1d", "1/3", "2/3", 0.5], ["Te", "1f", "2/3", "1/3", 0.5], ["O", "6l", 0.3741, 0.0073, 0.2854]], "relaxed_in": "r²SCAN", "starting_structure": "a calculated one from the Open Quantum Materials Database", "slab": {"atoms": 54, "thickness_A": 15.5, "surface_cell": {"a": 5.01, "b": 8.94, "gamma": 90.0}}}, "ground_state": {"method": "r²SCAN", "program": "dft", "energy_above_hull_meV_per_atom": 0, "magnetic_order": "none"}, "notes_on_the_results": {"notes": ["The surface stress isn't converged with thickness: a thinner slab gives 1.0 N/m.", "The values leave out spin–orbit coupling, which takes the crystal's gap from 2.84 to 2.31 eV, and can move both band edges.", "Another cut of this face gives 1.17 J/m².", "The remaining notes are on the crystal's structure and ground state.", "Without spin–orbit coupling, a wide gap in r²SCAN of an oxide of Bi is typically within about 10% of the measured edge of absorption."]}, "run_times": {"this_property": ["The learned potential PET-OMat, first guess at the structure, which DFT may not use (9 atoms): 8 s on 4 vCPUs (Intel Xeon).", "The learned potential PET-OMat, screening and relaxations of candidate slabs, 4 runs (at most 128 atoms): from 83 s (1 face) to 6.5 min (12 faces) on 16 vCPUs, summing to 11 min.", "r²SCAN single point, 14 runs: from 17 s (54 atoms, 6 k-points, cell with vacuum) to 9.4 min (108 atoms, 55 k-points, cell with vacuum) on 16 vCPUs (AMD EPYC), summing to 20 min.", "r²SCAN single point, 10 runs: from 8 s (9 atoms, 96 k-points) to 5.8 min (9 atoms, 1,760 k-points) on 4 vCPUs (AMD EPYC), summing to 8.8 min.", "r²SCAN relaxation in a fixed cell (27 atoms, 16 k-points, cell with vacuum, 6 steps): 30 s on 4 vCPUs (AMD EPYC 9R45).", "r²SCAN relaxation in a fixed cell, 7 runs (cell with vacuum): from 27 s (45 atoms, 16 k-points, 5 steps) to 53 s (72 atoms, 8 k-points, 5 steps) on 16 vCPUs, summing to 4.5 min.", "r²SCAN single point with band energies, 4 runs (cell with vacuum): from 44 s (45 atoms, 16 k-points, bands at 38 k-points) to 2.0 min (72 atoms, 12 k-points, bands at 22 k-points) on 16 vCPUs (AMD EPYC), summing to 5.1 min.", "r²SCAN single point with band energies, 2 runs (9 atoms, bands at 1 k-point): 9 s (4×4×4 k-mesh) and 10 s (96 k-points) on 4 vCPUs (AMD EPYC).", "HSE06 single point with band energies (9 atoms, 96 k-points, bands at 3 k-points): 19 s on 16 vCPUs (AMD EPYC).", "HSE06 single point, 4 runs (cell with vacuum): from 3.2 min (27 atoms, 9 k-points) to 13 min (54 atoms, 6 k-points) on 16 vCPUs (AMD EPYC), summing to 29 min.", "Together these used 19 vCPU-hours.", "These runs were for 6 cuts of its faces together."]}}